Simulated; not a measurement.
{"formula": "BAs", "space_group": "F-43m", "property": "the elastic constants, and the bulk, shear and Young's moduli", "method": {"name": "small strains, starting from the crystal as relaxed in optB88-vdW", "program": "VASP 6.6.1", "run_in": "optB88-vdW", "as_run": ["VASP strained the relaxed crystal, in optB88-vdW."], "in_general": "The cell is strained slightly along each independent direction, its atoms are relaxed, and the elastic constants are read from the stresses, in the ground state's own method and magnetic order. The moduli are Hill's means for a dense polycrystal at 0 K. They say how a perfect crystal gives at first, and nothing of when it yields or breaks. Our DFT code, VASP or ABINIT gives the forces and stresses, and our own scripts fit the constants to them. Outside our DFT code they also relax the atoms, and they correct VASP's stress for its cutoff."}, "notes": ["VASP strained the relaxed crystal, in optB88-vdW."], "structure": {"cell": {"a": 4.812}, "sites": [["B", "4a", 0, 0, 0], ["As", "4c", 0.25, 0.25, 0.25]], "relaxed_in": "optB88-vdW", "starting_structure": "a measured one from the Crystallography Open Database"}, "values": {"bulk_modulus_in_GPa": 130, "shear_modulus_in_GPa": 125, "Young's_modulus_in_GPa": 284}, "notes_on_the_results": {"notes": ["Elastic constants in GPa (atoms relaxed under strains of about 1%): C₁₁ = 265, C₁₂ = 62.6, C₄₄ = 144.", "A polycrystal, by Hill's mean: bulk modulus 130 GPa, shear modulus 125 GPa, Young's modulus 284 GPa, Poisson's ratio 0.14."]}, "run_times": {"this_calculation": ["The learned potential PET-OMat, finite-difference Hessian to precondition DFT's relaxation, 2 runs (2 atoms): 7 s each on 4 vCPUs (AMD EPYC).", "VASP, optB88-vdW relaxation in a fixed cell for the elastic constants, 2 runs (2 atoms, 9×9×9 k-mesh, 3 steps): 29 to 32 s each on 16 vCPUs (AMD EPYC).", "Together these used 17 vCPU-minutes."]}}